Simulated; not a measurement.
{"formula": "KNa2CuH4", "space_group": "I-4", "property": "refractive index and optical absorption", "method": {"name": "r²SCAN by independent particles, moved to HSE06's gap, without excitons, local fields, phonons or spin–orbit coupling", "program": "dft", "known_error": "In our tests on 54 crystals with direct gaps over 1.2 eV, it missed the refractive index measured below the gap by 3% on average, while Abbe numbers were about a quarter too high, and absorption near the edge was often only half the measured."}, "notes": ["The onsets share the error of HSE06's gap. In our tests on 80 compounds of Cu or Ag, HSE06 missed the measured gap by 0.35 eV on average, and was usually too narrow.", "Coordinates of k are in the reciprocal axes of the conventional cell.", "The remaining notes are on the crystal's structure and ground state.", "The gap in r²SCAN is typically 20 to 30% too narrow, by our tests."], "values": {"refractive_index_at_long_wavelengths": 1.9, "electronic_permittivity": 3.59, "refractive_index_at_589_nm": 2.02, "refractive_index_at_589_nm_by_polarisation": {"across c": 2.01, "along c": 2.05}, "birefringence_at_long_wavelengths": 0.026, "birefringence_at_589_nm": 0.043, "abbe_number": 8.5, "onset_of_direct_absorption_at_1_per_μm_eV": 3.01, "onset_above_band_gap_eV": 0.46, "onset_of_direct_absorption_at_10_per_μm_eV": 3.65, "direct_absorption_at_589_nm_per_μm": 0, "efficiency_of_an_ideal_solar_cell_0.5_μm_thick_by_direct_absorption_percent": 3.6}, "structure": {"cell": {"a": 5.214, "c": 8.966}, "sites": [["K", "2a", 0, 0, 0], ["Na", "2b", 0, 0, 0.5], ["Na", "2c", 0, 0.5, 0.25], ["Cu", "2d", 0, 0.5, 0.75], ["H", "8g", 0.1595, 0.2748, 0.661]], "relaxed_in": "r²SCAN", "starting_structure": "a calculated one from the Alexandria database"}, "ground_state": {"method": "r²SCAN", "program": "dft", "energy_above_hull_meV_per_atom": 89, "magnetic_order": "none"}, "notes_on_the_results": {"notes": ["Every transition is moved up by 0.82 eV, which makes the least direct gap 3.00 eV, as in HSE06. The band gap in HSE06 is 2.56 eV, and without phonons nothing is absorbed between the two.", "The transition across r²SCAN's least direct gap, at the zone-boundary point k = (0.5, 0.5, 0), is weak: its Kane energy 2|p|²/m is 0.34 eV, as a mean over polarisations (0.00 across c and 1.0 along c). The first transition at that point whose mean Kane energy is 1 eV or more lies 1.43 eV higher.", "The polarisations' onsets lie close together: their spread, from where one reaches 1 per μm to where all do, is 0.06 eV.", "Up to 10 eV, the mean ε₂, smoothed by 0.1 eV, has peaks of 7.9 at 4.5 eV, 3.7 at 6.6 eV, 2.7 at 7.8 eV and 2.3 at 8.6 eV.", "Sunlight (AM1.5G) offers 5.6 mA/cm² above the band gap of 2.56 eV, of which a film 500 nm thick on a mirror, with no reflection at its front, absorbs 1.8 by direct transitions. With only the radiative loss of a perfect absorber with that gap, a film's efficiency would be 3.6%. With so indirect a gap a real film also absorbs with a phonon's help, as silicon does, and could be far more efficient."]}, "run_times": {"this_property": ["HSE06 single point with band energies (8 atoms, 75 k-points, bands at 4 k-points): 10 s on 16 vCPUs (Intel Xeon).", "r²SCAN single point with independent-particle optics (8 atoms, 128 k-points, 52 bands, k·p interpolation between the k-points): 65 s on 4 vCPUs (Intel Xeon).", "r²SCAN single point with independent-particle optics (8 atoms, 128 k-points, 1 k-point for the optics, 13 empty bands): 14 s on 4 vCPUs (Intel Xeon).", "Together these used 7.9 vCPU-minutes."]}}